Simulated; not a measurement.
{"formula": "CoCl2", "space_group": "R-3m", "property": "relaxed structure and ground state", "method": {"name": "PBE+U (U = 3.32 eV on Co)", "program": "dft", "in_general": "The crystal is relaxed with density functional theory in a plane-wave PAW code, using PBE+U, with spin. That is PBE, a GGA functional, with Dudarev's U of 2.4 eV on V, 2.8 eV on Cr, 3.9 eV on Mn, 3.5 eV on Fe, 3.32 eV on Co, 6.2 eV on Ni, 4.38 eV on Mo and 6.2 eV on W. DFT starts from a learned potential's guess (PET-MAD or PET-OMat) where that lies near the starting structure, and from the starting structure too where the guess goes far. A few collinear magnetic orders are tried wherever a moment survives, and the relaxation keeps the starting symmetry unless such an order, or an order of the orbitals, lowers it. All this is at 0 K, for perfectly ordered crystals, without zero-point energy, spin–orbit coupling or long-range dispersion forces. Each U acts on the metal's d orbitals, made orthogonal to its neighbours' orbitals. The values are those that Wang et al. use (2021, Sci. Rep. 11, 15496), but we refitted V's, Cr's and Fe's to measured enthalpies, since theirs act on other orbitals and are too strong on these. With a U the d electrons can settle in several states, so the DFT code searches for the lowest within the cell. Where its orbitals have less symmetry than the crystal, the atoms are free to follow.", "caveats": ["The reference energies of O₂, F₂, Cl₂ and each metal with a U, and most values of U, were fitted to measured formation enthalpies, which may have included this crystal's."]}, "caution": "Some of these results are doubtful; see the notes after them.", "structure": {"cell": {"a": 3.611, "c": 20.13}, "sites": [["Co", "3a", 0, 0, 0], ["Cl", "6c", 0, 0, 0.2674]], "relaxed_in": "PBE+U (U = 3.32 eV on Co)", "starting_structure": "a measured one from the Crystallography Open Database", "before_relaxation": {"space_group": "R-3m", "cell": {"a": 3.543, "c": 17.431}, "sites": [["Co", "3a", 0, 0, 0], ["Cl", "6c", 0, 0, 0.25]]}}, "values": {"volume_Å3_per_atom": 25.26, "density_g_per_cm3": 2.85, "formation_energy_eV_per_atom": -1.059, "band_gap_eV": 2.62, "least_direct_gap_eV": 3.21, "magnetic_order": "ferromagnetic", "net_spin_moment_μB_per_formula_unit": 3.0, "largest_atomic_spin_moment_μB": 2.63}, "measured": ["Measured at an unlisted temperature: a = 3.543 Å and c = 17.431 Å (Zeitschrift für Kristallographie 88, 136, 1934; COD 1011293). Cells that old were often given in kX units, and so may be 0.2% too short. The relaxed volume is 20.0% larger. In the measured cell, the relaxed fractional coordinates put every atom within 0.31 Å of its measured place."], "notes_on_the_results": {"notes": ["Relaxed CoCl₂: space group R-3m, 3 atoms in the primitive cell, 25.26 Å³ per atom, 2.85 g/cm³", "Neighbours: Co has 6 Cl at 2.47 Å [CoCl₆ octahedron, angles 86 to 94°]. Cl has 3 Co at 2.47 Å. The shortest Co–Co distance is 3.61 Å.", "The strongest bonds, judged by their lengths, form layers, and the shortest contact between those is Cl–Cl at 4.56 Å.", "DFT ends in this structure both from the starting structure and from a learned potential's guess.", "Formation energy: −1.059 eV per atom, from Co's fitted energy and Cl₂'s fitted energy.", "Magnetism: undecided, since the lowest states are too close to rank with confidence. One has opposed spins and no net moment, and the results here are for another, which is ferromagnetic, with a net moment of 3.00 μB per formula unit (μ₀M = 0.461 T). The moments within atomic spheres, whose radii are about 0.4 of each atom's shortest bond and so grow with it, are Co 2.63, Cl 0.12 μB.", "No state is clearly lower than this one, of those found from 12 collinear starts. On the structure relaxed from parallel spins, rougher runs with fewer k-points give the states these energies in meV per Co, by the share of Co–Co pairs that are opposed: none at 3.61 Å, none at 6.25 Å and all at 7.03 Å, −0.2; none at 3.61 Å, none at 6.25 Å and half at 7.03 Å, −0.2; 1/3 at 3.61 Å, 2/3 at 6.25 Å and 1/6 at 7.03 Å, −0.1; parallel, 0. With the full k-points, and relaxed only where that promised a gain, the best other state lies 0.2 meV per Co lower. That is within these runs' error, and here parallel spins are shown. In the rougher runs, an opposed order at +1.6 meV per Co has a gap in PBE+U that is 0.09 eV wider than parallel spins'. The list leaves out further states, from +1.6 up.", "Occupations of the d shells' natural orbitals, out of 1 for each spin, with U = 3.32 eV on Co: Co, majority 1.00 × 5 and minority 0.99 × 2, 0.16 × 2, 0.03.", "These electrons may settle in several states, and this is the lowest that a search found in this cell.", "Band gap (PBE+U): 2.62 eV, from the top of the valence bands at the zone-boundary point k = (0, 0, 1.5) in the majority spin to the bottom of the conduction bands at a point near k = (0.33, 0.34, 0.5) in the other. The least direct gap within one spin is 3.21 eV, at the zone-boundary point k = (0, 0.5, 1). Here k is in the reciprocal axes of the conventional cell."]}, "run_times": {"this_calculation": ["PBE+U single point, 30 runs: from 1 s (3 atoms, 100 k-points, light settings) to 37 s (3 atoms, 147 k-points, spin-polarised) on 4 vCPUs (Intel Xeon), summing to 5.8 min.", "PBE+U search for the lowest filling of the orbitals, 5 runs (3 atoms, spin-polarised, light settings): from 4 s (32 k-points) to 55 s (50 k-points) on 4 vCPUs (Intel Xeon), summing to 88 s.", "PBE+U relaxation, 8 runs (spin-polarised): from 9 s (3 atoms, 100 k-points, 2 steps) to 2.0 min (3 atoms, 196 k-points, 26 steps) on 4 vCPUs (Intel Xeon), summing to 6.7 min.", "PBE+U single point with band energies, 2 runs (3 atoms, 578 k-points, spin-polarised): 14 s (bands at 44 k-points) and 16 s (bands at 96 k-points) on 4 vCPUs (Intel Xeon).", "Together these used 58 vCPU-minutes."]}}